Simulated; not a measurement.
{"formula": "Zr4FeCoAs2", "space_group": "Pm", "property": "plasma frequency and Fermi velocity", "method": {"name": "r²SCAN", "program": "The DFT code and BoltzTraP2 26.3.1", "known_error": "In our tests on 28 metals, its plasma frequencies missed the measured ones by 13% in the median and were mostly too high, most of all in the magnets Fe and FeSn, at 1.7 and 2.6 times the measured."}, "notes": ["BoltzTraP2 interpolated the bands from 549 irreducible k-points. The sums over the Fermi surface are at 300 K, without spin–orbit coupling. The plasma frequency is Drude's, unscreened. All electrons are taken to have one mean free path λ, which isn't calculated. Correlations that make electrons heavier are left out.", "These are the figures of the magnetic order that is given, and can change much with that order.", "The remaining notes are on the crystal's structure and ground state.", "r²SCAN puts the magnetic metals Cr, Fe and Co too low in energy beside many of their compounds, so one that has been made can seem unstable, most of all where that element is among its competing phases.", "r²SCAN can give a metal moments that are too large, or that the real one lacks, and can choose the wrong order."], "structure": {"cell": {"a": 5.388, "b": 3.688, "c": 7.643, "beta": 109.68}, "sites": [["Zr", "1a", 0, 0, 0], ["Zr", "1a", 0.4587, 0, 0.4663], ["Zr", "1b", 0.064, 0.5, 0.6347], ["Zr", "1b", 0.5361, 0.5, 0.1211], ["Fe", "1a", 0.3892, 0, 0.8431], ["Co", "1b", 0.1367, 0.5, 0.2646], ["As", "1a", 0.8977, 0, 0.3437], ["As", "1b", 0.6354, 0.5, 0.7647]], "relaxed_in": "r²SCAN", "starting_structure": "a calculated one from the Open Quantum Materials Database"}, "values": {"plasma_frequency_eV": 2.34, "rms_fermi_velocity_1e5_m_per_s": 2.69, "resistivity_times_mean_free_path_1e-16_ohm_m2": 26.1, "lowest_plasma_frequency_eV": 1.53, "highest_plasma_frequency_eV": 3.1, "resistivity_times_mean_free_path_along_best_axis_1e-16_ohm_m2": 16.1, "resistivity_times_mean_free_path_along_worst_axis_1e-16_ohm_m2": 61.2}, "ground_state": {"method": "r²SCAN", "program": "dft", "energy_above_hull_meV_per_atom": 99, "magnetic_order": "antiferromagnetic"}, "notes_on_the_results": {"notes": ["The plasma frequency is 3.10 eV along b, 2.14 at 10° from a and 1.53 at 10° from the normal to the ab plane, with a root mean square of 2.34. On their own k-mesh, these sums have 0.52 states per eV and atom at the Fermi level.", "The resistivity times λ is 16.1 × 10⁻¹⁶ Ω m² along b, 27.3 at 5° from a and 61.2 at 5° from the normal to the ab plane, with a harmonic mean of 26.1."]}, "run_times": {"this_property": ["r²SCAN single point with band energies, 6 runs (16 atoms, 384 k-points, spin-polarised): from 80 s (bands at 75 k-points) to 3.2 min (bands at 320 k-points) on 16 vCPUs (AMD EPYC), summing to 15 min.", "BoltzTraP2, band interpolation and Boltzmann transport, 3 runs (16 atoms): from 3 s (18 bands, 75 irreducible k-points) to 6 s (20 bands, 549 irreducible k-points) on 4 vCPUs (AMD EPYC), summing to 13 s.", "Together these used 3.9 vCPU-hours."]}}